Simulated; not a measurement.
{"formula": "La7Os4C9", "space_group": "C2/m", "property": "relaxed structure and formation energy", "method": {"name": "r²SCAN", "program": "dft", "known_error": "On alloys and other crystals with few anions or none in our tests, it missed measured formation enthalpies by 0.05 eV per atom and volumes by 1.5% on average. Its competing phases and elements may have used any of our builds. Put on one zero, their energies agreed within 0.13 meV per atom in nine of ten, but about one magnetic run in fifty ended in another state."}, "notes": ["A learned potential took the relaxation's first steps, and DFT finished it. No distortion of lower symmetry was looked for, except any that an order of spins or orbitals brings, so the crystal may be unstable against one.", "The values with spin–orbit coupling rest on a further run, with no atom moved. All the others leave it out.", "The hull is built from a list of measured and predicted phases of these elements, in the same method. Most of those were relaxed by a learned potential and then loosely by DFT, which in a few left the potential's cell as it was.", "In our tests the cohesive energies of 22 transition metals missed by 0.4 eV per atom on average, and a compound carries its elements' errors in proportion.", "The states at the Fermi level are averaged over about 0.1 eV.", "A label such as La1 counts that element's sites, in the structure's order.", "The formation energy is relative to double hcp La, hcp Os and graphite.", "Our list of phases has no other structure of this formula, so none was compared."], "structure": {"cell": {"a": 12.02, "b": 5.44, "c": 11.977, "beta": 110.8}, "sites": [["La", "2a", 0, 0, 0], ["La", "4i", 0.1397, 0, 0.6174], ["La", "4i", 0.1447, 0, 0.3208], ["La", "4i", 0.3725, 0, 0.1561], ["Os", "4i", 0.3589, 0, 0.8588], ["Os", "4i", 0.4348, 0, 0.5721], ["C", "2b", 0, 0.5, 0], ["C", "4i", 0.0809, 0, 0.8208], ["C", "4i", 0.1982, 0, 0.8554], ["C", "4i", 0.3865, 0, 0.7101], ["C", "4i", 0.3931, 0, 0.3888]], "relaxed_in": "r²SCAN", "before_relaxation": {"source": "a calculated one from the Materials Project", "space_group": "C2/m", "cell": {"a": 12.012, "b": 5.437, "c": 11.978, "beta": 110.84}, "sites": [["La", "2a", 0, 0, 0], ["La", "4i", 0.1385, 0, 0.6177], ["La", "4i", 0.1463, 0, 0.3219], ["La", "4i", 0.3734, 0, 0.1562], ["Os", "4i", 0.358, 0, 0.8589], ["Os", "4i", 0.4341, 0, 0.572], ["C", "2b", 0, 0.5, 0], ["C", "4i", 0.0793, 0, 0.8203], ["C", "4i", 0.1969, 0, 0.8552], ["C", "4i", 0.3856, 0, 0.7099], ["C", "4i", 0.393, 0, 0.3882]]}}, "values": {"formation_energy_eV_per_atom": -0.4, "energy_above_hull_meV_per_atom": 0, "cohesive_energy_eV_per_atom": 6.83, "band_gap_eV": 0.0, "states_at_fermi_level_per_eV_per_atom": 0.32, "unenhanced_sommerfeld_coefficient_mJ_per_K2_per_mol_of_atoms": 0.76, "density_g_per_cm3": 8.35, "volume_Å3_per_atom": 18.3, "magnetic_order": "none", "formation_energy_with_spin_orbit_eV_per_atom": -0.398, "band_gap_with_spin_orbit_eV": 0.0, "states_at_fermi_level_with_spin_orbit_per_eV_per_atom": 0.33, "dimensions_of_bonding": 3, "is_polar": false, "nearest_neighbours_Å": {"C–C": 1.32, "Os–C": 1.92, "La–C": 2.64}, "neighbours": {"La1": "4 C (2 at 2.65 and 2 at 2.72 Å), 4 Os at 3.33 Å and 6 La (2 at 3.61 and 4 at 3.91 Å) [2 more C at 3.41 Å]", "La2": "5 C (1 at 2.68, 2 at 2.75 and 2 at 2.77 Å), 6 Os at 3.14 to 3.77 Å and 7 La at 3.53 to 3.88 Å", "La3": "4 C (1 at 2.64, 2 at 2.75 and 1 at 2.80 Å), 5 Os (2 at 3.29, 2 at 3.46 and 1 at 3.71 Å) and 6 La at 3.57 to 3.90 Å", "La4": "8 C (7 at 2.71 to 2.84 and 1 at 3.47 Å), 5 Os at 3.26 to 3.85 Å and 5 La (2 at 3.88, 1 at 3.90 and 2 at 3.91 Å)", "Os1": "3 C at 1.92 Å and 7 La at 3.14 to 3.51 Å [OsC₃ trigonal plane]", "Os2": "3 C (1 at 1.94, 1 at 1.95 and 1 at 2.07 Å), 1 Os at 2.71 Å and 7 La at 3.26 to 3.58 Å", "C1 and C4": "2 Os at 1.92 to 1.94 Å (173 to 180° apart) and 4 La at 2.72 to 2.81 Å", "C2": "1 C at 1.32 Å and 5 La (1 at 2.64, 1 at 2.65 and 3 at 2.77 Å)", "C3": "1 C at 1.32 Å, 1 Os at 1.92 Å (C–C–Os 164°) and 5 La (3 at 2.68 to 2.84 and 2 at 3.41 to 3.47 Å)", "C5": "2 Os at 1.95 and 2.07 Å (85° apart) and 4 La (1 at 2.71, 2 at 2.75 and 1 at 2.80 Å)"}, "lowest_mixture_of_other_formulas": [{"formula": "La12Os5C15", "space_group": "P-62m", "share_of_atoms": 0.847, "formation_energy_eV_per_atom": -0.373, "structure_is_by_analogy": true}, {"formula": "La11Os3C18", "space_group": "R-3", "share_of_atoms": 0.094, "formation_energy_eV_per_atom": -0.391, "structure_is_by_analogy": true}, {"formula": "Os", "share_of_atoms": 0.059}], "energy_above_that_mixture_meV_per_atom": -47}, "notes_on_the_results": {"notes": ["Through its 4 to 8 C, each La shares faces with 0 to 2 La, edges with 2 to 8 La and 0 to 3 Os, and corners with 4 to 6 La and 3 to 6 Os. Through its 3 C, Os1 shares edges with 3 La, and corners with 6 La and 2 Os (Os–C–Os 173 to 180°). Through its 3 C, Os2 shares edges with 1 La and 1 Os, and corners with 10 La and 1 Os (Os–C–Os 173°).", "The relaxed crystal is itself among the listed phases, one from the Materials Project, and the Materials Project or the COD lists a sample in its space group.", "No lower state came from starting with parallel spins."]}, "run_times": {"relaxation_and_ground_state": ["r²SCAN single point (20 atoms, 30 k-points, spin-polarised): 37 s on 4 vCPUs (AMD EPYC).", "r²SCAN single point, 4 runs (20 atoms): from 11 s (108 k-points, light settings) to 23 s (240 k-points) on 16 vCPUs (AMD EPYC), summing to 73 s.", "r²SCAN relaxation (20 atoms, 120 k-points, 7 steps): 27 s on 16 vCPUs (AMD EPYC).", "r²SCAN single point with band energies (20 atoms, 128 k-points, bands at 183 k-points): 54 s on 16 vCPUs (AMD EPYC).", "r²SCAN single point with density of states (20 atoms, 64 k-points, 512-point k-mesh for the density of states): 25 s on 16 vCPUs (AMD EPYC).", "r²SCAN+SOC single point with density of states (20 atoms, 64 k-points, 512-point k-mesh for the density of states): 2.7 min on 16 vCPUs (AMD EPYC).", "Together these used 94 vCPU-minutes."]}}